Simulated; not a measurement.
{"formula": "MgSbS2Cl", "space_group": "C2/m", "property": "Mössbauer parameters", "of": {"nucleus": "121Sb"}, "method": {"name": "r²SCAN+rVV10", "program": "dft", "known_error": "In our tests its isomer shifts missed 16 measured ones by 0.5 mm/s on average, and its quadrupole couplings missed 83 measured ones of various elements, three of them Sb's, by 10% in the median."}, "notes": ["The parameters are for atoms at rest. Velocities are for the γ ray of 37.13 keV. The coupling is eQVzz, for the ground level's tabulated quadrupole moment Q of −543 mb (Stone, IAEA, INDC(NDS)-0833, 2021).", "The isomer shift is against InSb, from the density at the nucleus by a straight line that is fitted to the measured shifts of 16 sites. In our tests that line put InSb itself at +0.47 mm/s, and not at zero. How well it ranks similar crystals hasn't been tested.", "Spin–orbit coupling is left out, which can move the gradients at and beside Sb. In our tests it moved some heavy elements' by next to nothing, and Bi's in Bi₂Se₃ by over half.", "The remaining notes are on the crystal's structure and ground state.", "The gap in r²SCAN+rVV10 is typically 20 to 30% too narrow, by our tests."], "caution": "The crystal's structure or ground state is in some doubt; see the notes after the results.", "values": {"sites": {"Sb": {"isomer_shift_mm_per_s": -6.4, "quadrupole_coupling_mm_per_s": 9.64, "Vzz_1e21_V_per_m2": -22.0, "asymmetry": 0.09, "Vzz_axis": "at 28° to its shortest bond (to S)"}}}, "structure": {"cell": {"a": 12.424, "b": 3.771, "c": 9.511, "beta": 89.71}, "sites": [["Mg", "2a", 0, 0, 0], ["Mg", "2c", 0, 0, 0.5], ["Sb", "4i", 0.2878, 0, 0.1959], ["S", "4i", 0.0756, 0, 0.7536], ["S", "4i", 0.3607, 0, 0.952], ["Cl", "4i", 0.3746, 0, 0.565]], "relaxed_in": "r²SCAN+rVV10", "starting_structure": "a calculated one, made by putting other elements into a structure from the Materials Project or the Crystallography Open Database and relaxing it with the learned potential PET-OMat"}, "ground_state": {"method": "r²SCAN+rVV10", "program": "dft", "energy_above_hull_meV_per_atom": 7, "magnetic_order": "none"}, "notes_on_the_results": {"notes": ["By Löwdin's projections, Sb's valence shell holds 1.87 s and 2.31 p electrons, of which the p orbital along the axis of Vzz holds 0.88 electrons, and the two across it 0.71 each on average. These counts move charge from anions to cations, so they compare only between sites with like neighbours, and to about 0.03 electron. In our tests an imbalance of under 0.2 electron followed the gradient poorly. In a few test crystals an s electron was worth about −19 mm/s of shift, and a p electron +1.", "The remaining notes are on the crystal's structure and ground state.", "The crystal lies 7 meV per atom above another structure of this formula, one built by analogy with a form of CdSbS₂Cl, in space group Pnma."]}, "run_times": {"this_property": ["r²SCAN+rVV10 single point with electric field gradients (10 atoms, 160 k-points): 15 s on 4 vCPUs (AMD EPYC).", "r²SCAN+rVV10 single point (10 atoms, 160 k-points): 21 s on 4 vCPUs (AMD EPYC).", "Together these used 2.4 vCPU-minutes."]}}